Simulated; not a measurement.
{"formula": "Zr2RuPdBi2", "space_group": "I-42d", "property": "relaxed structure and formation energy", "method": {"name": "r²SCAN", "program": "dft", "known_error": "On compounds other than oxides and halides in our tests, it missed measured formation enthalpies by 0.06 eV per atom and volumes by 1.6% on average. Its competing phases and elements may have used one too. Put on one zero, their energies agreed within 0.13 meV per atom in nine of ten, but about one magnetic run in fifty ended in another state."}, "notes": ["A learned potential took the relaxation's first steps, and DFT finished it. No distortion of lower symmetry was looked for, except any that an order of spins or orbitals brings, so the crystal may be unstable against one.", "The values with spin–orbit coupling rest on a further run, with no atom moved. All the others leave it out. In our tests on four compounds of Pb, formation energies lay 0.12 eV per atom below measured enthalpies on average without the coupling, and 0.03 below with it.", "The hull is built from a list of measured and predicted phases of these elements, in the same method. Most of those were relaxed by a learned potential and then loosely by DFT, which in a few left the potential's cell as it was.", "In our tests the cohesive energies of 22 transition metals missed by 0.4 eV per atom on average, and a compound carries its elements' errors in proportion.", "Without spin–orbit coupling, which lowers free atoms of Tl, Pb, Bi and Po, the cohesive energy is too high.", "Our list of phases has no other structure of this formula, so none was compared."], "caution": "Some of these results are doubtful; see the notes after them.", "structure": {"cell": {"a": 6.45, "c": 12.856}, "sites": [["Zr", "8d", 0.2405, 0.25, 0.125], ["Ru", "4a", 0, 0, 0], ["Pd", "4b", 0, 0, 0.5], ["Bi", "8d", 0.7521, 0.25, 0.125]], "relaxed_in": "r²SCAN", "before_relaxation": {"source": "a calculated one from the Open Quantum Materials Database", "space_group": "I-42d", "cell": {"a": 6.491, "c": 12.933}, "sites": [["Zr", "8d", 0.2409, 0.25, 0.125], ["Ru", "4a", 0, 0, 0], ["Pd", "4b", 0, 0, 0.5], ["Bi", "8d", 0.7525, 0.25, 0.125]]}}, "values": {"formation_energy_eV_per_atom": -0.625, "energy_above_hull_meV_per_atom": 0, "cohesive_energy_eV_per_atom": 5.02, "band_gap_eV": 0.82, "gap_is_direct": false, "least_direct_gap_eV": 1.08, "density_g_per_cm3": 10.03, "volume_Å3_per_atom": 22.29, "magnetic_order": "none", "formation_energy_with_spin_orbit_eV_per_atom": -0.577, "band_gap_with_spin_orbit_eV": 0.76, "least_direct_gap_with_spin_orbit_eV": 1.01, "dimensions_of_bonding": 3, "is_polar": false, "nearest_neighbours_Å": {"Zr–Ru": 2.75, "Ru–Bi": 2.78, "Pd–Bi": 2.8}, "neighbours": {"Zr": "2 Ru at 2.75 Å, 2 Pd at 2.83 Å and 6 Bi at 3.15 to 3.30 Å", "Ru": "4 Zr at 2.75 Å and 4 Bi at 2.78 Å", "Pd": "4 Bi at 2.80 Å and 4 Zr at 2.83 Å", "Bi": "2 Ru at 2.78 Å, 2 Pd at 2.80 Å and 6 Zr at 3.15 to 3.30 Å"}, "lowest_mixture_of_other_formulas": [{"formula": "Zr3Pd4Bi4", "space_group": "I-42m", "share_of_atoms": 0.458, "formation_energy_eV_per_atom": -0.601, "structure_is_from": "OQMD"}, {"formula": "ZrRu", "space_group": "Pm-3m", "share_of_atoms": 0.333, "formation_energy_eV_per_atom": -0.72, "structure_is_from": "the Materials Project"}, {"formula": "ZrBi2", "space_group": "Pnnm", "share_of_atoms": 0.125, "formation_energy_eV_per_atom": -0.353, "structure_is_from": "the Materials Project"}, {"formula": "Bi", "share_of_atoms": 0.083}], "energy_above_that_mixture_meV_per_atom": -65}, "notes_on_the_results": {"notes": ["The formation energy is relative to ω-Zr (lower in r²SCAN than its usual form), hcp Ru, fcc Pd (ferromagnetic in r²SCAN, unlike the real metal; the moments lower it by about 10 meV per atom) and rhombohedral Bi.", "The relaxed crystal is itself among the listed phases, one from OQMD.", "No moments survive from a start with parallel spins.", "The band gap is indirect, from Γ to a point near k = (0, 0, 0.73). The least direct gap lies at Γ. Here k is in the reciprocal axes of the conventional cell.", "Spin–orbit coupling narrows the gap in r²SCAN little, if at all. In our tests on such compounds of Pb, Bi or Po, that gap was typically 20 to 30% narrower than HSE06's, which may itself be too wide."]}, "run_times": {"relaxation_and_ground_state": ["The learned potential PET-MAD, first guess at the structure, which DFT may not use (12 atoms): 18 s on 4 vCPUs (AMD EPYC).", "r²SCAN single point, 4 runs (12 atoms): from 20 s (75 k-points) to 35 s (147 k-points) on 4 vCPUs (AMD EPYC), summing to 1.7 min.", "r²SCAN relaxation (12 atoms, 75 k-points, 5 steps): 36 s on 4 vCPUs (AMD EPYC).", "r²SCAN single point with band energies (12 atoms, 5×5×5 k-mesh, bands at 62 k-points): 16 s on 16 vCPUs (AMD EPYC).", "r²SCAN single point with band energies, 2 runs (12 atoms, 5×5×5 k-mesh): 25 s (bands at 10 k-points) and 42 s (bands at 19 k-points) on 4 vCPUs (AMD EPYC).", "r²SCAN+SOC single point with band energies (12 atoms, 75 k-points, bands at 10 k-points): 23 s on 16 vCPUs (AMD EPYC).", "Together these used 25 vCPU-minutes."]}}